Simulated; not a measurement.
{"property": "XPS core-level shifts at a defect", "host": "4H-SiC", "formula": "SiC", "space_group": "P6_3mc", "defect": "As on a site of Si next to N on a site of C", "symbol": "As_Si–N_C(0)", "charge": 0, "series": ["Core-level shifts of As in 4H-SiC", "Core-level shifts of N in 4H-SiC", "Core-level shifts of the host's atoms around a guest on a site of Si next to N on a site of C in 4H-SiC"], "method": "Every value is calculated by DFT, and not measured, in the plane-wave PAW program VASP 6.6.1. The cell has 160 sites, on a lattice from r²SCAN in our DFT code, with one mean-value k-point, a cutoff of 410 eV and the PAW files As_GW, C, N and Si_GW. The start is the lowest state of this charge in an earlier search of many sites, shapes and spins, in r²SCAN and HSE06. Its relaxation is in the meta-GGA r²SCAN, as a closed shell. That state's bonds, charges and core levels are used to choose at most three atoms, within 5.5 Å of the defect. On that structure, r²SCAN, the screened hybrid HSE06 and the GGA PBEsol give each one's binding energy as the difference of two total energies (ΔSCF), without and with a whole core hole. Its electron leaves the cell, the valence electrons relax, and the atoms and the other core electrons are held. The hole has no spin, and there is no spin–orbit coupling. Such an energy holds a constant of the PAW file, so only its shift is given, from a reference in the same supercell. Our own code aligns each cell with the perfect one by its far atoms' core levels, and takes out the potential of a charged defect's images, as Kumagai and Oba's point charges (Phys. Rev. B 89, 195205) in the crystal's calculated static permittivity. Bader charges are from critic2, with the smooth valence density summed in the whole density's basins, so they can differ from all-electron ones. The warm-ups start from neutral atoms' density, which in a charged cell draws a harmless warning from VASP's mixer (BRMIX).", "definitions": "A positive shift is to a higher binding energy. It's that between two peaks of one sample, with one Fermi level, in the limit of few defects. A defect that moves the Fermi level also moves all the peaks together, which isn't counted. A charged defect's own potential is counted, with no screening by free carriers or by a nearby defect of the other sign. The initial-state part is from the Kohn–Sham core level in the ground state, and the screening part is the rest, which is negative where the electrons screen the hole better than at the reference. The final state is the one that an SCF with a closed shell reached, and there are no satellites, widths or intensities. Few atoms lie beside a dilute defect, so a shift doesn't show that its peak could be seen. A small v is a vacancy.", "lab_check": "This method missed its lab check, whose mark was a mean miss of 25%. On 36 shifts of a host's atom with one or two known bonds changed, r²SCAN's mean miss was 0.63 eV, or 56% of the measured shifts' mean size (59% in HSE06 and 52% in PBEsol). Of the 34 that were measured at 0.3 eV or more, it gave 33 the right sign and 1 almost no shift, but it gave the smaller shift of Si–H in silicon the wrong sign. All are lines of O, C, Si, Ge or As, so no metal's line was checked, and none was measured at a lone defect in a bulk crystal. They are of the same bond at a surface, at an interface or in a film, where its strain, screening and charge differ. Our shift was too large in 13 of the 14 where our defect was charged (mostly O–H), and too small in 15 of the 22 where it was neutral. On 6 shifts between two forms of a guest, mostly in heavily doped or implanted samples, r²SCAN's mean miss was 2.55 eV (89%), with every sign right. Most of that miss is from two shifts in SiO₂ between forms of opposite charge, which it made about 2.5 times too large.", "known_error": "In our tests in r²SCAN, a cell about twice as large moved 35 shifts at 16 charged defects by a mean 0.02 eV (1.5% of their mean size) and at most 0.08, and 12 shifts at 6 neutral ones by a mean 0.04 eV (6%) and at most 0.15, at a deep defect in silicon. A cutoff of 600 eV with harder PAW files for the light elements moved 20 shifts by a mean 0.01 eV (0.7%). Like atoms' core levels in the perfect cells differ by up to 0.04 eV, and mostly by under 0.01, so a shift of under 0.1 eV means little. Searching 61 defects again, with three times the random moves, found a lower state at 7 of their 183 stable charges (4%).", "notes": ["This PAW file for As freezes the shallow 3d shell that holds the hole, which can put its shifts off, above all beside O or F. ", "In our tests on a few gas molecules, the frozen core of this PAW file for Si made Si 2p shifts about 10% larger than all-electron ΔSCF's in PySCF with bonds to F or Cl, and about 20% with bonds to O."], "lines": [{"line": "As 3d", "atom": "As1", "which": "the defect's own As", "neighbours_in_r²SCAN": "3 C at 1.96 to 1.98 Å", "Bader_charge_in_r²SCAN_e": 0.81, "against": "the line of As_Si(+1) in the same crystal", "shift_eV": {"r²SCAN": -2.18, "HSE06": -2.18, "PBEsol": -1.99}, "agreement_between_methods": "The three methods agree on the sign. They span 0.19 eV, or 9% of their mean size.", "parts_in_r²SCAN_eV": {"initial_state": -2.23, "screening": 0.05}, "alignment_and_images_included_in_r²SCAN_eV": -0.35, "reference_sites_in_r²SCAN": [{"neighbours": "4 C at 1.92 Å", "Bader_charge_e": 1.34}]}, {"line": "N 1s", "atom": "N2", "which": "the defect's own N", "neighbours_in_r²SCAN": "3 Si at 1.73 to 1.77 Å", "Bader_charge_in_r²SCAN_e": -2.27, "against": "the line of N_C(+1) in the same crystal", "shift_eV": {"r²SCAN": -2.56, "HSE06": -2.6, "PBEsol": -2.36}, "agreement_between_methods": "The three methods agree on the sign. They span 0.24 eV, or 10% of their mean size.", "parts_in_r²SCAN_eV": {"initial_state": -2.66, "screening": 0.1}, "alignment_and_images_included_in_r²SCAN_eV": -0.34, "reference_sites_in_r²SCAN": [{"neighbours": "4 Si at 1.91 to 1.92 Å", "Bader_charge_e": -2.29}]}, {"line": "Si 2p", "atom": "Si4", "which": "the Si whose bonds the defect changes most, or one of several such, which is on or near a site of its own, 1.8 Å from the nearest part of the defect", "neighbours_in_r²SCAN": "1 N at 1.77 Å and 3 C at 1.86 to 1.90 Å", "Bader_charge_in_r²SCAN_e": 2.81, "against": "the line of Si on the same kind of site in the perfect crystal", "shift_eV": {"r²SCAN": 0.32, "HSE06": 0.31, "PBEsol": 0.3}, "shift_from_the_mean_line_of_all_its_sites_eV": {"r²SCAN": 0.3, "HSE06": 0.29, "PBEsol": 0.28}, "agreement_between_methods": "The three methods agree on the sign. They span 0.02 eV, or 6% of their mean size.", "parts_in_r²SCAN_eV": {"initial_state": 0.25, "screening": 0.07}, "alignment_and_images_included_in_r²SCAN_eV": 0.0, "reference_sites_in_r²SCAN": [{"is_this_atom's": true, "share": 0.5, "neighbours": "4 C at 1.88 to 1.89 Å", "Bader_charge_e": 2.74, "shift_from_the_mean_eV": -0.02}, {"share": 0.5, "neighbours": "4 C at 1.89 to 1.90 Å", "Bader_charge_e": 2.73, "shift_from_the_mean_eV": 0.02}]}], "structure_in_r²SCAN": {"shape": "One As lies on a 4-fold site of Si, with 3 C at 1.96 to 1.98 Å. One N lies 0.66 Å from a 4-fold site of C, with 3 Si at 1.73 to 1.77 Å. Those two atoms are 2.61 Å apart. The site of Si that holds As is of kind 1 of 2, which has 4 C at 1.88 to 1.89 Å in the perfect crystal. The site of C that holds N is of kind 1 of 2, which has 4 Si at 1.88 to 1.90 Å in the perfect crystal.", "largest_force_eV_per_Å": 0.02, "triplet_above_the_closed_shell_at_this_structure_and_k_point_eV": 1.78, "nearest_and_most_shifted_atoms": {"columns": "atom, x, y and z (Å from the defect's middle), Bader charge (e), and initial-state shift (eV; As 3d, C 1s, N 1s and Si 2p) from its own site in the perfect crystal, or for one of the defect's own atoms from its reference", "rows": ["As1 0.004 1.213 0.480 +0.81 -2.23", "N2 -0.004 -1.212 -0.480 -2.27 -2.66", "Si3 0.000 -0.726 -2.142 +2.81 +0.06", "Si4 1.512 -1.575 0.350 +2.81 +0.25", "Si5 -1.519 -1.583 0.351 +2.81 +0.24", "C6 -0.002 1.264 2.434 -2.35 +0.27", "C7 -1.588 2.145 -0.209 -2.32 +0.39", "C8 1.595 2.158 -0.209 -2.32 +0.40", "C9 1.570 -3.345 -0.216 -2.73 -0.25", "C10 -1.579 -3.355 -0.209 -2.73 -0.23", "C11 -1.564 -1.520 -2.772 -2.75 -0.13", "C12 1.563 -1.520 -2.775 -2.75 -0.12", "Si13 1.533 0.300 2.939 +2.73 +0.06", "Si14 -1.538 0.296 2.936 +2.73 +0.06", "Si15 -1.543 -3.290 -2.103 +2.73 -0.05", "Si16 1.546 -3.292 -2.111 +2.73 -0.03", "C17 0.000 1.122 -2.673 -2.70 +0.24"]}, "references": {"As_Si(+1)": "One As lies on a 4-fold site of Si, with 4 C at 1.92 Å. The site of Si that holds As is of kind 1 of 2, which has 4 C at 1.88 to 1.89 Å in the perfect crystal.", "N_C(+1)": "One N lies on a 4-fold site of C, with 4 Si at 1.91 to 1.92 Å. The site of C that holds N is of kind 1 of 2, which has 4 Si at 1.88 to 1.90 Å in the perfect crystal."}, "primitive_cell_Å": ["3.0779 0.0000 0.0000", "-1.5390 2.6655 0.0000", "0.0000 0.0000 10.0772"], "supercell_matrix": [[0, 4, 0], [2, -1, -1], [-5, -2, 0]], "nearest_image_Å": 12.3}, "run_times": ["r²SCAN relaxation in VASP, with core levels and a triplet's single point, 3 runs (160 atoms): 338 to 716 s each on 16 vCPUs (AMD EPYC).", "r²SCAN relaxation of the perfect cell in VASP, with core levels and Bader charges (160 atoms): 369 s on 16 vCPUs (AMD EPYC).", "r²SCAN single point in VASP, and its Bader charges in critic2, 4 runs (160 atoms): 188 to 277 s each on 16 vCPUs (AMD EPYC).", "r²SCAN single points without a core hole and with each, in VASP, from a semilocal warm-up, 5 runs (160 atoms): 234 to 752 s each on 16 vCPUs (AMD EPYC, Intel Xeon).", "HSE06 single point without a core hole, in VASP, from a semilocal warm-up, 4 runs (160 atoms): 331 to 729 s each on 16 vCPUs (AMD EPYC, Intel Xeon).", "HSE06 single point with a core hole, in VASP, from a semilocal warm-up, 9 runs (160 atoms): 397 to 755 s each on 16 vCPUs (AMD EPYC).", "PBEsol single points without a core hole and with each, in VASP, from a semilocal warm-up, 5 runs (160 atoms): 180 to 450 s each on 16 vCPUs (AMD EPYC, Intel Xeon).", "PBEsol single point without a core hole, in VASP, from a semilocal warm-up (160 atoms): 72 s on 16 vCPUs (AMD EPYC)."]}